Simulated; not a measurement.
{"formula": "La2InSi2", "space_group": "P4/mbm", "property": "relaxed structure and formation energy", "method": {"name": "r²SCAN", "program": "dft", "known_error": "On alloys and other crystals with few anions or none in our tests, it missed measured formation enthalpies by 0.05 eV per atom and volumes by 1.5% on average. Its competing phases and elements may have used any of our builds. Put on one zero, their energies agreed within 0.13 meV per atom in nine of ten, but about one magnetic run in fifty ended in another state."}, "notes": ["A learned potential took the relaxation's first steps, and DFT finished it. No distortion of lower symmetry was looked for, except any that an order of spins or orbitals brings, so the crystal may be unstable against one.", "The hull is built from a list of measured and predicted phases of these elements, in the same method. Most of those were relaxed by a learned potential and then loosely by DFT, which in a few left the potential's cell as it was.", "The states at the Fermi level are averaged over about 0.1 eV.", "The formation energy is relative to double hcp La, tetragonal In and diamond Si."], "structure": {"cell": {"a": 7.572, "c": 4.466}, "sites": [["La", "4g", 0.1814, 0.6814, 0], ["In", "2b", 0, 0, 0.5], ["Si", "4h", 0.3899, 0.8899, 0.5]], "relaxed_in": "r²SCAN", "before_relaxation": {"source": "a calculated one from the Alexandria database", "space_group": "P4/mbm", "cell": {"a": 7.558, "c": 4.446}, "sites": [["La", "4g", 0.181, 0.681, 0], ["In", "2b", 0, 0, 0.5], ["Si", "4h", 0.3889, 0.8889, 0.5]]}}, "values": {"formation_energy_eV_per_atom": -0.753, "energy_above_hull_meV_per_atom": 16, "cohesive_energy_eV_per_atom": 4.67, "band_gap_eV": 0.0, "states_at_fermi_level_per_eV_per_atom": 0.45, "unenhanced_sommerfeld_coefficient_mJ_per_K2_per_mol_of_atoms": 1.06, "density_g_per_cm3": 5.82, "volume_Å3_per_atom": 25.6, "magnetic_order": "none", "dimensions_of_bonding": 3, "is_polar": false, "nearest_neighbours_Å": {"Si–Si": 2.36, "In–Si": 3.07, "La–Si": 3.16}, "neighbours": {"La": "6 Si (2 at 3.16 and 4 at 3.19 Å), 4 In at 3.56 Å and 5 La (1 at 3.88 and 4 at 3.93 Å)", "In": "4 Si at 3.07 Å and 8 La at 3.56 Å", "Si": "1 Si at 2.36 Å, 2 In at 3.07 Å and 6 La (2 at 3.16 and 4 at 3.19 Å)"}, "lowest_mixture_of_other_formulas": [{"formula": "La3Si4", "space_group": "Immm", "share_of_atoms": 0.7, "formation_energy_eV_per_atom": -0.783, "structure_is_from": "Alexandria"}, {"formula": "LaIn2", "space_group": "Imma", "share_of_atoms": 0.3, "formation_energy_eV_per_atom": -0.67, "structure_is_from": "the Materials Project"}], "energy_above_that_mixture_meV_per_atom": -4}, "notes_on_the_results": {"notes": ["The crystal lies 16 meV per atom above another structure of this formula, one from the Materials Project in space group Pbam. That structure has a formation energy of −0.769 eV per atom and 25.6 Å³ per atom, and is listed with 20 atoms in its primitive cell. On its own mesh of k-points, that structure's gap is zero in r²SCAN. The Materials Project or the COD lists a sample in that space group.", "The relaxed crystal is itself among the listed phases, one built by analogy with a form of La₂InGe₂.", "No lower state came from starting with parallel or opposed spins."]}, "run_times": {"relaxation_and_ground_state": ["The learned potential PET-MAD, first guess at the structure, which DFT may not use (10 atoms): 12 s on 4 vCPUs (AMD EPYC).", "r²SCAN single point, 8 runs (10 atoms): from 8 s (128 k-points, light settings) to 27 s (128 k-points, spin-polarised, light settings) on 4 vCPUs (AMD EPYC), summing to 2.1 min.", "r²SCAN single point, 3 runs (20 atoms, 64 k-points, spin-polarised, light settings): 9 to 12 s each on 16 vCPUs (AMD EPYC), summing to 31 s.", "r²SCAN relaxation (10 atoms, 160 k-points, 4 steps): 6 s on 16 vCPUs (AMD EPYC).", "r²SCAN single point with band energies (10 atoms, 180 k-points, bands at 109 k-points): 7 s on 16 vCPUs (AMD EPYC).", "Together these used 21 vCPU-minutes."]}}